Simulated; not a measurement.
{"formula": "CaAgGa2", "space_group": "Cmcm", "property": "relaxed structure and formation energy", "method": {"name": "r²SCAN", "program": "dft", "known_error": "On alloys and other crystals with few anions or none in our tests, it missed measured formation enthalpies by 0.05 eV per atom and volumes by 1.5% on average. Its competing phases and elements may have used any of our builds. Put on one zero, their energies agreed within 0.13 meV per atom in nine of ten, but about one magnetic run in fifty ended in another state."}, "notes": ["A learned potential took the relaxation's first steps, and DFT finished it. No distortion of lower symmetry was looked for, except any that an order of spins or orbitals brings, so the crystal may be unstable against one.", "The hull is built from a list of measured and predicted phases of these elements, in the same method. Most of those were relaxed by a learned potential and then loosely by DFT, which in a few left the potential's cell as it was.", "In our tests the cohesive energies of 22 transition metals missed by 0.4 eV per atom on average, and a compound carries its elements' errors in proportion.", "The states at the Fermi level are averaged over about 0.1 eV.", "The formation energy is relative to fcc Ca, fcc Ag and α-Ga."], "structure": {"cell": {"a": 4.576, "b": 10.323, "c": 6.765}, "sites": [["Ca", "4c", 0, 0.0937, 0.25], ["Ag", "4c", 0, 0.7974, 0.25], ["Ga", "8f", 0, 0.38, 0.0598]], "relaxed_in": "r²SCAN", "before_relaxation": {"source": "a calculated one from the Open Quantum Materials Database", "space_group": "Cmcm", "cell": {"a": 4.593, "b": 10.449, "c": 6.847}, "sites": [["Ca", "4c", 0, 0.0921, 0.25], ["Ag", "4c", 0, 0.7972, 0.25], ["Ga", "8f", 0, 0.3785, 0.0578]]}}, "values": {"formation_energy_eV_per_atom": -0.419, "energy_above_hull_meV_per_atom": 32, "cohesive_energy_eV_per_atom": 3.08, "band_gap_eV": 0.0, "states_at_fermi_level_per_eV_per_atom": 0.28, "unenhanced_sommerfeld_coefficient_mJ_per_K2_per_mol_of_atoms": 0.66, "density_g_per_cm3": 5.97, "volume_Å3_per_atom": 19.97, "magnetic_order": "none", "dimensions_of_bonding": 3, "is_polar": false, "nearest_neighbours_Å": {"Ga–Ga": 2.57, "Ag–Ga": 2.76, "Ca–Ag": 3.06}, "neighbours": {"Ca": "5 Ag (1 at 3.06, 2 at 3.11 and 2 at 3.56 Å) and 10 Ga (4 at 3.11, 2 at 3.22 and 4 at 3.43 Å)", "Ag": "6 Ga (4 at 2.76 and 2 at 2.78 Å) and 5 Ca (1 at 3.06, 2 at 3.11 and 2 at 3.56 Å)", "Ga": "2 Ga at 2.57 and 2.61 Å, 3 Ag (2 at 2.76 and 1 at 2.78 Å) and 5 Ca (2 at 3.11, 1 at 3.22 and 2 at 3.43 Å)"}, "shortest_distances_of_other_pairs_Å": {"Ca–Ca": 3.9}, "lowest_mixture_of_other_formulas": [{"formula": "CaGa2", "space_group": "P6_3/mmc", "share_of_atoms": 0.75, "formation_energy_eV_per_atom": -0.601, "structure_is_from": "the Materials Project"}, {"formula": "Ag", "share_of_atoms": 0.25}], "energy_above_that_mixture_meV_per_atom": 32}, "notes_on_the_results": {"notes": ["Another structure of this formula, one built by analogy with a form of LiCaGa₂, in space group Pnma, lies 28 meV per atom below the crystal. That structure has a formation energy of −0.448 eV per atom and 19.8 Å³ per atom, and is listed with 16 atoms in its primitive cell. On its own mesh of k-points, that structure's gap is zero in r²SCAN.", "The relaxed crystal is itself among the listed phases, one from OQMD.", "No moments survive from a start with parallel spins."]}, "run_times": {"relaxation_and_ground_state": ["The learned potential PET-MAD, first guess at the structure, which DFT may not use (8 atoms): 11 s on 4 vCPUs (AMD EPYC).", "r²SCAN single point, 4 runs (8 atoms): from 7 s (72 k-points, spin-polarised) to 14 s (576 k-points) on 4 vCPUs (AMD EPYC), summing to 39 s.", "r²SCAN relaxation (8 atoms, 240 k-points, 5 steps): 8 s on 16 vCPUs (AMD EPYC).", "r²SCAN single point with band energies (8 atoms, 300 k-points, bands at 262 k-points): 9 s on 16 vCPUs (AMD EPYC).", "Together these used 7.9 vCPU-minutes."]}}